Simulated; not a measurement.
{"material": "amorphous SiO₂/largely crystalline HfO₂ with an oxide layer of 75% La and 25% Hg", "family": "dipole layers between amorphous silica and largely crystalline hafnia", "design": {"dopant": "La", "codopant": "Hg", "share": 25}, "added_cations_1e14_per_cm2": {"Hg": 1.81, "La": 5.44}, "method": "Learned potentials made this structure. NEP89 quenched the two films, and PET-MAD relaxed them, and then, with every mass set to 25 u, melted the middle of the stack at 5000 K, held it at 3200 K for 4.5 ps, cooled it to 1400 K in 9 ps and then to 100 K, and relaxed it. r²SCAN at 500 eV (PAW, Γ point, dipole correction) then relaxed it for up to 12 steps, towards 0.12 eV/Å. Atoms tagged 0 stayed where the potentials put them, and those tagged 2 moved as one body. The undoped stacks' and crystalline oxides' values were calculated beforehand in the DFT code, with the same PAW files. A threshold shift is the vacuum step of a blank, which is the same stack with a layer of HfO₂, less this stack's.", "check_against_measurements": "This method missed its check: for six elements, differences between mean shifts were 0.32 V off, where 0.25 was allowed and predicting no change gives 0.44. That supports a large change's direction, and not its size. The other quantities are unchecked. No measured shift was compared for Hg.", "limits": "There is no silicon channel, gate metal or fixed charge, and the layer was put at the interface by hand. The potentials have no explicit long-range electrostatics. PET-MAD's energies favour large dipoles more than r²SCAN's do, so it probably exaggerates differences between layers. The slab's free faces can set its gap. The melt's height is fixed by an assumed volume for each oxide, which the added thickness mostly repeats.", "note": "This is one small glass. Its step scatters from glass to glass by 0.6 to 1.2 V, depending on the layer, so only the mean of many is a prediction. A state's shares are as the DFT code divides it among the atoms, and another division would give other shares.", "zero_of_the_shifts": "The blank only adds HfO₂ to HfO₂, which should shift nothing, yet its vacuum step lies 0.26 ± 0.05 V from that of the stack with no layer, for an unknown cause. So the zero of these shifts is unsure by about that much, and those from the blank were mostly more negative than the measured ones.", "threshold_shift_of_all_cells_V": {"mean": -0.756, "standard_error": 0.068, "cells": 102, "mean_from_the_stack_with_no_layer": -0.483}, "r2SCAN": {"vacuum_step_hafnia_less_silica_eV": -0.246, "slab_gap_eV": 1.115, "highest_filled_state_shares": {"O": 0.94, "Si": 0.0, "Hf": 0.04, "Hg": 0.0, "La": 0.02}, "lowest_empty_state_shares": {"O": 0.42, "Si": 0.02, "Hf": 0.01, "Hg": 0.54, "La": 0.01}, "threshold_shift_V": -1.579, "largest_force_left_eV_per_angstrom": 1.905, "dopants": {"Hg": {"effective_coordination_number": 2.32, "oxygen_bond_angstrom": 2.082, "share_of_its_oxygens_on_Si": 0.6, "share_of_its_oxygens_on_Hf": 0.6}, "La": {"effective_coordination_number": 5.48, "oxygen_bond_angstrom": 2.414, "share_of_its_oxygens_on_Si": 0.26, "share_of_its_oxygens_on_Hf": 0.78}}, "Si_O_Si_bridges": 44, "oxygens_on_one_Si": 8, "O_O_bonds": 0}, "structure_from_the_learned_potentials": {"cell_angstrom": [10.5, 10.5, 29.0], "elements": "O Si O O O O O O Si Si O O O Si O O O Si O O Si O O O Si Si O Si Si Si Si O O O O O O Si Si O Si O Si O O O O O Si Si O O O Si O O O Si O O Si O Si O O Si Si O O O O O Hf O O O Hf O O O O O O O O O Hf O Hf O O O O O O O Hf O O O O O Hf O Hf O O O Hf O Hf Hf Hf O O O Hf O Hf Hf O O O Hf Hf O Hf O Hf O O Hf O O O Hf O Hf Hf Hf O Hf O O O O Hg La O Hg La O La O O O La O O O O La La", "tags": "1100001100011111010100011011000110001000100101011100010010010101011010002121112222112222121221221112211112122222121211112112212221221111121221111111111111111111111", "positions_angstrom": [[9.151, 4.43, 12.341], [0.833, 1.088, 9.249], [7.84, 9.416, 5.608], [8.157, 5.403, 7.398], [1.144, 0.239, 5.855], [3.814, 4.537, 5.596], [6.516, 8.736, 10.304], [6.492, 0.798, 9.716], [5.002, 1.686, 6.131], [2.759, 5.348, 6.558], [5.724, 2.92, 5.385], [4.998, 2.047, 12.755], [4.192, 9.732, 9.77], [2.897, 9.658, 10.828], [7.071, 6.451, 11.599], [6.753, 9.017, 16.864], [7.448, 3.324, 8.906], [9.974, 5.204, 11.211], [1.737, 1.59, 7.977], [2.003, 8.235, 10.944], [8.158, 5.497, 5.77], [0.932, 2.723, 5.657], [3.029, 6.828, 5.977], [9.262, 5.064, 9.737], [0.422, 8.181, 11.395], [9.995, 9.21, 8.661], [9.956, 8.723, 10.189], [1.278, 3.053, 11.504], [6.322, 9.556, 6.174], [4.019, 7.942, 6.592], [8.679, 4.283, 8.448], [4.923, 7.256, 12.084], [1.287, 10.428, 14.986], [1.177, 5.092, 6.457], [6.14, 9.698, 7.792], [0.122, 8.522, 5.612], [9.161, 9.964, 14.723], [4.744, 5.787, 8.454], [5.435, 4.437, 5.839], [9.903, 0.354, 8.71], [5.558, 5.832, 11.482], [5.652, 0.36, 5.514], [0.051, 3.935, 6.235], [5.23, 5.67, 9.929], [9.838, 3.474, 7.63], [5.149, 2.921, 10.108], [8.956, 8.503, 7.648], [1.78, 0.127, 10.142], [0.123, 9.419, 14.37], [6.189, 2.268, 9.066], [4.578, 7.365, 8.029], [5.369, 8.294, 5.76], [9.338, 4.465, 5.281], [6.454, 7.994, 11.74], [8.583, 6.984, 5.37], [2.973, 9.179, 6.502], [0.493, 2.279, 10.269], [1.333, 9.26, 6.459], [5.412, 1.902, 7.676], [2.903, 2.909, 11.392], [9.041, 8.372, 6.026], [3.358, 9.994, 12.316], [1.845, 1.586, 6.357], [7.002, 8.943, 12.87], [5.596, 4.886, 7.401], [4.492, 3.0, 11.585], [5.777, 9.855, 9.383], [3.397, 1.702, 5.948], [0.726, 2.649, 12.941], [3.217, 5.222, 8.141], [0.969, 8.95, 8.015], [6.674, 5.241, 5.14], [6.474, 7.845, 23.433], [0.316, 9.008, 12.799], [10.43, 6.106, 23.806], [1.729, 4.511, 17.971], [6.153, 0.939, 19.786], [8.902, 6.11, 20.315], [2.372, 9.602, 23.854], [5.177, 9.594, 23.803], [2.691, 4.347, 22.03], [10.472, 4.358, 21.843], [3.679, 9.882, 20.252], [4.391, 7.695, 18.129], [2.373, 6.096, 23.848], [7.947, 0.848, 22.042], [6.473, 0.845, 23.43], [7.619, 9.599, 23.86], [8.071, 4.354, 19.704], [10.478, 0.849, 21.846], [1.159, 2.129, 19.455], [10.423, 2.61, 23.797], [2.697, 0.847, 22.038], [2.826, 10.489, 17.41], [5.228, 7.839, 21.845], [7.95, 7.852, 22.049], [1.088, 9.639, 17.02], [1.045, 9.972, 19.4], [9.542, 4.393, 18.352], [5.22, 4.344, 21.837], [2.367, 2.601, 23.848], [6.556, 5.451, 19.054], [2.85, 0.841, 19.335], [7.931, 0.967, 18.796], [0.622, 4.113, 19.566], [10.48, 7.863, 21.854], [0.528, 8.192, 15.422], [7.944, 4.353, 22.037], [3.811, 6.096, 22.32], [7.614, 2.598, 23.848], [9.062, 6.102, 22.333], [1.223, 4.351, 23.426], [2.882, 4.285, 16.085], [5.226, 0.841, 21.842], [3.84, 2.549, 20.19], [5.176, 6.09, 23.798], [2.882, 6.383, 18.417], [9.467, 7.769, 18.198], [0.239, 8.01, 19.687], [4.81, 9.472, 17.512], [5.172, 2.597, 23.796], [3.723, 2.628, 15.448], [4.845, 1.008, 18.331], [1.229, 7.852, 23.436], [1.224, 0.851, 23.431], [2.477, 6.358, 16.319], [3.813, 9.598, 22.325], [7.619, 6.095, 23.858], [9.057, 2.602, 22.323], [9.116, 5.427, 14.998], [10.429, 9.61, 23.817], [3.807, 2.598, 22.319], [9.304, 2.729, 20.28], [4.22, 5.213, 14.79], [9.171, 9.485, 20.264], [9.832, 3.785, 14.14], [4.181, 4.644, 17.754], [6.469, 4.346, 23.425], [9.897, 0.805, 19.499], [9.066, 9.602, 22.337], [2.698, 7.85, 22.042], [4.914, 4.249, 19.54], [1.181, 6.153, 19.82], [4.219, 9.033, 15.522], [10.183, 0.465, 17.483], [1.565, 7.942, 18.072], [6.892, 8.74, 14.866], [3.34, 7.246, 14.448], [6.11, 9.523, 19.32], [8.383, 1.1, 12.057], [8.058, 0.82, 16.321], [3.861, 5.829, 20.176], [10.415, 6.077, 16.59], [6.542, 2.985, 19.843], [5.084, 4.476, 12.182], [0.987, 4.604, 11.125], [5.923, 3.246, 14.591], [5.979, 1.118, 15.318], [8.383, 2.702, 14.949], [1.009, 4.222, 15.285], [10.309, 6.728, 11.672], [7.312, 7.727, 19.204], [3.623, 0.63, 14.361]]}, "structure_after_r2SCAN": {"cell_angstrom": [10.5, 10.5, 29.0], "elements": "O Si O O O O O O Si Si O O O Si O O O Si O O Si O O O Si Si O Si Si Si Si O O O O O O Si Si O Si O Si O O O O O Si Si O O O Si O O O Si O O Si O Si O O Si Si O O O O O Hf O O O Hf O O O O O O O O O Hf O Hf O O O O O O O Hf O O O O O Hf O Hf O O O Hf O Hf Hf Hf O O O Hf O Hf Hf O O O Hf Hf O Hf O Hf O O Hf O O O Hf O Hf Hf Hf O Hf O O O O Hg La O Hg La O La O O O La O O O O La La", "tags": "1100001100011111010100011011000110001000100101011100010010010101011010002121112222112222121221221112211112122222121211112112212221221111121221111111111111111111111", "positions_angstrom": [[9.177, 4.533, 12.232], [0.856, 1.056, 9.23], [7.84, 9.416, 5.608], [8.157, 5.403, 7.398], [1.144, 0.239, 5.855], [3.814, 4.537, 5.596], [6.637, 8.743, 10.228], [6.545, 0.83, 9.722], [5.002, 1.686, 6.131], [2.759, 5.348, 6.558], [5.724, 2.92, 5.385], [5.198, 2.102, 12.672], [4.266, 9.763, 9.77], [2.97, 9.651, 10.8], [7.16, 6.387, 11.481], [6.901, 9.245, 16.654], [7.448, 3.324, 8.906], [10.063, 5.251, 11.112], [1.737, 1.59, 7.977], [2.095, 8.211, 10.802], [8.158, 5.497, 5.77], [0.932, 2.723, 5.657], [3.029, 6.828, 5.977], [9.334, 5.098, 9.675], [0.534, 8.187, 11.297], [9.995, 9.21, 8.661], [9.975, 8.719, 10.182], [1.308, 3.042, 11.45], [6.322, 9.556, 6.174], [4.019, 7.942, 6.592], [8.679, 4.283, 8.448], [5.071, 7.328, 12.004], [1.422, 10.639, 14.709], [1.177, 5.092, 6.457], [6.14, 9.698, 7.792], [0.122, 8.522, 5.612], [9.263, 10.361, 14.205], [4.744, 5.787, 8.454], [5.435, 4.437, 5.839], [9.903, 0.354, 8.71], [5.61, 5.858, 11.437], [5.652, 0.36, 5.514], [0.051, 3.935, 6.235], [5.247, 5.662, 9.911], [9.838, 3.474, 7.63], [5.093, 2.936, 10.052], [8.956, 8.503, 7.648], [1.823, 0.138, 10.157], [0.239, 9.664, 14.153], [6.181, 2.277, 9.052], [4.578, 7.365, 8.029], [5.369, 8.294, 5.76], [9.338, 4.465, 5.281], [6.637, 7.963, 11.636], [8.583, 6.984, 5.37], [2.973, 9.179, 6.502], [0.505, 2.262, 10.245], [1.333, 9.26, 6.459], [5.412, 1.902, 7.676], [2.927, 2.85, 11.534], [9.041, 8.372, 6.026], [3.414, 9.905, 12.311], [1.845, 1.586, 6.357], [7.308, 8.823, 12.762], [5.596, 4.886, 7.401], [4.545, 3.022, 11.565], [5.846, 9.88, 9.377], [3.397, 1.702, 5.948], [0.565, 2.626, 12.831], [3.217, 5.222, 8.141], [0.969, 8.95, 8.015], [6.674, 5.241, 5.14], [6.614, 8.228, 23.132], [0.487, 9.062, 12.664], [10.57, 6.49, 23.506], [1.792, 4.895, 17.648], [6.206, 1.365, 19.545], [9.037, 6.476, 20.012], [2.512, 9.986, 23.553], [5.316, 9.977, 23.502], [2.83, 4.731, 21.729], [10.611, 4.742, 21.543], [3.853, 10.288, 19.91], [4.462, 8.077, 17.897], [2.512, 6.48, 23.547], [8.086, 1.232, 21.742], [6.612, 1.229, 23.129], [7.758, 9.982, 23.559], [8.186, 4.728, 19.42], [10.617, 1.233, 21.546], [1.286, 2.507, 19.13], [10.562, 2.993, 23.497], [2.836, 1.231, 21.738], [2.966, 10.831, 17.083], [5.367, 8.223, 21.544], [8.089, 8.236, 21.748], [1.185, 10.007, 16.826], [1.159, 10.352, 19.044], [9.649, 4.756, 18.059], [5.36, 4.728, 21.536], [2.506, 2.985, 23.548], [6.669, 5.808, 18.736], [2.983, 1.242, 19.035], [8.048, 1.411, 18.538], [0.725, 4.47, 19.303], [10.619, 8.247, 21.553], [0.304, 8.587, 15.357], [8.083, 4.737, 21.736], [3.95, 6.48, 22.019], [7.753, 2.982, 23.548], [9.201, 6.486, 22.032], [1.362, 4.734, 23.126], [2.955, 4.693, 15.822], [5.365, 1.224, 21.541], [3.981, 2.924, 19.894], [5.315, 6.473, 23.498], [2.975, 6.753, 18.158], [9.519, 8.111, 17.966], [0.316, 8.371, 19.424], [4.928, 9.842, 17.317], [5.311, 2.981, 23.495], [3.732, 3.01, 15.129], [4.933, 1.424, 18.055], [1.368, 8.236, 23.136], [1.363, 1.235, 23.131], [2.542, 6.75, 15.997], [3.952, 9.981, 22.025], [7.758, 6.479, 23.557], [9.196, 2.986, 22.023], [8.948, 5.644, 14.989], [10.568, 9.994, 23.517], [3.947, 2.982, 22.018], [9.452, 3.126, 19.976], [4.408, 5.548, 14.599], [9.301, 9.879, 19.96], [9.827, 4.205, 14.104], [4.263, 4.983, 17.463], [6.608, 4.73, 23.124], [10.014, 1.206, 19.218], [9.205, 9.986, 22.037], [2.837, 8.234, 21.741], [5.033, 4.636, 19.261], [1.273, 6.508, 19.513], [4.455, 9.326, 15.284], [10.26, 0.854, 17.168], [1.634, 8.282, 17.799], [7.083, 8.709, 14.738], [3.553, 7.611, 14.155], [6.284, 9.976, 18.946], [9.309, 1.555, 12.774], [8.04, 0.94, 16.244], [3.97, 6.206, 19.874], [10.493, 6.464, 16.47], [6.658, 3.368, 19.562], [5.068, 4.527, 12.138], [1.058, 4.594, 11.088], [5.929, 3.58, 14.558], [5.997, 1.436, 15.323], [8.465, 2.816, 14.619], [1.086, 4.648, 14.925], [10.435, 6.74, 11.621], [7.361, 8.075, 19.069], [3.772, 0.872, 14.264]]}, "run_times": ["melt and quench of 2 cells with the learned potential PET-MAD, 64 runs (163 atoms): 2,840 to 6,545 s each on 4 vCPUs (AMD EPYC, Intel Xeon).", "r²SCAN relaxation, 112 runs (163 atoms): 130 to 1,193 s each on 16 vCPUs (AMD EPYC, Intel Xeon).", "HSE06 single point, 4 runs (163 atoms): 837 to 1,008 s each on 16 vCPUs (Intel Xeon)."]}